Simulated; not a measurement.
{"formula": "CuPd3O6", "space_group": "P1", "property": "Bader charges", "method": {"name": "r²SCAN+U (U = 3 eV on Cu), with Bader's analysis of the density", "program": "our DFT code", "known_error": "In our tests on over 100 crystals, our DFT code's and VASP's mean charges of an element differed by 0.01 e in the median, and by about 0.3 e at most, in perchlorates, where our DFT code's match a calculation with all the electrons."}, "notes": ["Sites are numbered by element in the order of the structure's list, and are given only where an element's atoms differ by 0.05 e or more.", "A Bader charge is not an oxidation state: in a salt it's usually smaller, and in an alloy it also counts how the atoms share the space.", "Our own script averages the atoms' charges, and gives any maximum of the density on a bond between two like atoms of a non-metal or metalloid to those atoms.", "The remaining notes are on the crystal's structure and ground state.", "In our tests on ten oxides and oxychlorides of divalent Cu, the gap in r²SCAN with a U missed measured ones by 0.4 eV on average, and was from 1.0 too narrow to 0.4 too wide.", "r²SCAN+U can choose the wrong magnetic order, or give one to a crystal that really has none.", "Where Cu is beyond divalent, the gap and the moments can be false: r²SCAN with a U gave both to LaCuO₃, whose films are paramagnetic metals (Wang et al., arXiv:2504.07369, 2025).", "With a U, an order of the d orbitals can distort a crystal far more than it really does."], "caution": "The crystal's structure or ground state is in some doubt; see the notes after the results.", "structure": {"cell": {"a": 4.954, "b": 5.109, "c": 5.295, "alpha": 68.78, "beta": 86.72, "gamma": 65.34}, "sites": [["Cu", "1a", 0, 0, 0], ["Pd", "1a", 0.3205, 0.4214, 0.9211], ["Pd", "1a", 0.4958, 0.0312, 0.4781], ["Pd", "1a", 0.8264, 0.4002, 0.4376], ["O", "1a", 0.1235, 0.1864, 0.2114], ["O", "1a", 0.1947, 0.2331, 0.7026], ["O", "1a", 0.4468, 0.4671, 0.2498], ["O", "1a", 0.5869, 0.5854, 0.6952], ["O", "1a", 0.7502, 0.843, 0.2275], ["O", "1a", 0.8588, 0.9785, 0.6698]], "relaxed_in": "r²SCAN+U (U = 3 eV on Cu)", "starting_structure": "a calculated one from the Alexandria database"}, "values": {"mean_charges_e": {"Cu": 1.21, "Pd": 1.33, "O": -0.87}, "charges_of_unlike_sites_e": {"Pd1": 1.06, "Pd2": 1.47, "Pd3": 1.46, "O1": -0.91, "O2": -0.89, "O3": -0.83, "O4": -0.83, "O5": -0.9, "O6": -0.85}, "mean_basin_volumes_Å3": {"Cu": 9.9, "Pd": 12.2, "O": 11.1}}, "ground_state": {"method": "r²SCAN+U", "program": "our DFT code", "energy_above_hull_meV_per_atom": 102, "magnetic_order": "ferromagnetic"}, "notes_on_the_results": {"notes": ["The remaining notes are on the crystal's structure and ground state.", "The crystal's relaxation moved far from the starting structure.", "The crystal's relaxation began in space group R3 with 10 atoms in the primitive cell, and didn't keep that symmetry.", "The crystal lies 102 meV per atom above another structure of this formula, one from OQMD in space group Cmmm."]}, "run_times": {"this_property": ["Our DFT code, r²SCAN+U single point with Bader charges (10 atoms, 392 k-points, spin-polarised): 87 s on 16 vCPUs (Intel Xeon)."]}}